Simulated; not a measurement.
{"formula": "BaLaCuTe3", "space_group": "Cmcm", "property": "large polarons", "method": {"name": "r²SCAN+rVV10, by Fröhlich's model and Feynman's solution of it, from the band masses, the Born charges and the vibrations at Γ, with the response to a field in r²SCAN", "program": "dft", "known_error": "In our tests on six simple semiconductors and halides, the electrons' coupling lay within 20% of the value that follows from measurements in five (listed by Devreese, arXiv:cond-mat/0004497) and was half of it in CuCl (whose measured phonon we took from memory), and holes, edges of d or f bands and compounds of Pb, Bi or Po weren't tested."}, "notes": ["Spin–orbit coupling is left out. Where an edge is made of the levels of Te, other than s levels, it can change that carrier's mass severalfold, and the other values change with the mass.", "Masses are in electron masses, at the polar phonons' energy from each band edge, and α is the Fröhlich coupling. The model leaves out short-range forces, which can trap a carrier whatever its α.", "Here k is in the reciprocal vectors of the cell that is given.", "The remaining notes are on the crystal's structure and ground state.", "A measured crystal that otherwise matches it is reported with a distortion to a lower symmetry, which the calculated one lacks.", "r²SCAN+rVV10 puts Cu's and Ag's filled d levels too high, so such a compound's gap is typically 0.6 to 1.1 eV too narrow, and can close.", "With spin–orbit coupling a gap in r²SCAN+rVV10 is usually too narrow, so it needn't be nearer the real one than the gap without."], "caution": "Some of these results are doubtful; see the notes after them.", "structure": {"cell": {"a": 4.524, "b": 14.792, "c": 11.868}, "sites": [["Ba", "4c", 0, 0.2527, 0.25], ["La", "4a", 0, 0, 0], ["Cu", "4c", 0, 0.5336, 0.25], ["Te", "4c", 0, 0.9303, 0.25], ["Te", "8f", 0, 0.3582, 0.5721]], "relaxed_in": "r²SCAN+rVV10", "starting_structure": "a calculated one from the Open Quantum Materials Database"}, "values": {"electron_frohlich_coupling": 1.41, "electron_polaron_binding_meV": 24, "electron_polaron_mass_m_e": 0.75, "hole_frohlich_coupling": 1.37, "hole_polaron_binding_meV": 23, "hole_polaron_mass_m_e": 0.69, "mean_longitudinal_polar_phonon_meV": 17}, "ground_state": {"method": "r²SCAN+rVV10", "program": "dft", "energy_above_hull_meV_per_atom": 0, "magnetic_order": "none"}, "notes_on_the_results": {"notes": ["ε∞ is 7.79 and ε₀ is 14.9, and 1/ε∞ − 1/ε₀, as a mean over directions, is 0.0612. The longitudinal polar modes that screen most lie between 9 and 22 meV.", "Electrons, at the zone-boundary point k = (0, 1, 0): the conductivity mass is 0.57, and α uses ⟨√m⟩² = 0.61. Summed over the polar modes, α is 1.41, and with a mean phonon of 16 meV the length √(ħ/2mω) is 19.6 Å. The polaron is bound by 23.6 meV, and its mass is 0.75.", "Holes, at Γ: the conductivity mass is 0.52, and α uses ⟨√m⟩² = 0.57. Summed over the polar modes, α is 1.37, and with a mean phonon of 16 meV the length √(ħ/2mω) is 20.1 Å. The polaron is bound by 22.9 meV, and its mass is 0.69. With the band's anisotropy, the coupling is taken to add to the polaron's mass as α = 1.61 would in a round band. By direction and band, the masses run from about 0.21 to 1.1 or more, so one mass stands for them only roughly.", "With so narrow a calculated gap, ε∞ and a light band's mass can be far off, and the polarons' values with them."]}, "run_times": {"this_property": ["r²SCAN+rVV10 finite-difference Γ-point phonons with their ground state (12 atoms, 81 k-points): 3.5 min on 16 vCPUs (Intel Xeon).", "r²SCAN DFPT permittivity and Born charges with their ground state (12 atoms, 81 k-points, further k-points of its own for the field's response): 1.8 min on 16 vCPUs (Intel Xeon).", "r²SCAN+rVV10 single point with band energies, 2 runs (12 atoms, 81 k-points, bands at 56 k-points): 15 to 23 s each on 16 vCPUs (Intel Xeon).", "Together these used 94 vCPU-minutes."]}}